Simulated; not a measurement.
{"formula": "Ca3Ta3MoN8", "space_group": "R-3m", "property": "magnetic ground state among collinear orders", "method": {"name": "r²SCAN", "program": "dft", "known_error": "On metals with no moment on V to Ni or in an f shell in our tests, it told rightly whether a magnet has a net moment or is an antiferromagnet in 4 of 7, gave moments to 7 of 18 that have no magnetic order, and made weak magnets' moments several times too large. Its competing phases and elements may have used any of our builds. Put on one zero, their energies agreed within 0.13 meV per atom in nine of ten, but about one magnetic run in fifty ended in another state."}, "notes": ["The moments are spins alone, and a site's is that within a sphere whose radius is about 0.4 of its atom's shortest bond.", "The values with spin–orbit coupling rest on a further run, with no atom moved and the spins started along c. All the others leave it out.", "r²SCAN can give a metal moments that are too large, or that the real one lacks, and can choose the wrong order."], "caution": "Some of these results are doubtful; see the notes after them.", "values": {"magnetic_order": "antiferromagnetic", "kind_of_order_is_decided_in_this_method": true, "net_moment_μB_per_formula_unit": 0.0, "site_moments_μB": {"Ta": [0.03, -0.03, 0.0], "Mo": [0.93, -0.93]}, "with_spin_orbit": {"sizes_of_spin_moments_μB": {"Mo": 0.93}}, "without_it_on_the_same_k_points": {"sizes_of_spin_moments_μB": {"Mo": 0.93}}, "list_of_orders": [{"order": "spins opposed in none of the Mo–Mo pairs at 6.24 Å and all at 6.64 Å", "energy_meV_per_magnetic_atom": -7.9}, {"order": "the ground state's order (spins opposed in 2/3 of the Mo–Mo pairs at 6.24 Å and 2/3 at 6.64 Å)", "energy_meV_per_magnetic_atom": -0.4}, {"order": "parallel spins", "energy_meV_per_magnetic_atom": 0}, {"order": "spins opposed in 2/3 of the Mo–Mo pairs at 6.24 Å and 1/3 at 6.64 Å", "energy_meV_per_magnetic_atom": 12.1}]}, "structure": {"cell": {"a": 6.238, "c": 16.745}, "sites": [["Ca", "9d", 0.5, 0, 0.5], ["Ta", "9e", 0.5, 0, 0], ["Mo", "3a", 0, 0, 0], ["N", "6c", 0, 0, 0.2625], ["N", "18h", 0.1644, 0.8356, 0.5994]], "relaxed_in": "r²SCAN", "starting_structure": "a calculated one from the Alexandria database"}, "ground_state": {"method": "r²SCAN", "program": "dft", "energy_above_hull_meV_per_atom": 91}, "notes_on_the_results": {"notes": ["By their coarse meshes of k-points, the list's energies can be several meV off.", "Spins are opposed in 2/3 of the Mo–Mo pairs at 6.24 Å and in 2/3 at 6.64 Å. The spins form alternating (012) layers, 4.5 Å apart. With its spins parallel, the net moment is 1.75 μB per formula unit, which counts the spin outside the spheres too.", "This is the lowest state found from seven collinear starts. The list's distances and energies, per Mo, are from rougher runs with fewer k-points, on the structure relaxed from parallel spins. With the two compared states relaxed and with the full k-points, this state lies 4.6 meV per Mo below parallel spins. The order that is lowest in the list ends 2.4 meV per Mo above this one. The list leaves out the state without moments, which lies at +169."]}}